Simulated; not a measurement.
{"fragment": "SiH3", "formula": "SiH3", "covered_by": "F*, 8 in the cell, or 7.1 a nm²", "face": "Mo(110)", "about": "Part of a network of reactions for the thermal atomic layer deposition of Mo on itself. The slab was cut from the crystal at rev-vdW-DF2's lattice (a = 3.149 Å), and is 6.7 Å thick, with its lowest 50% of atoms held. In rev-vdW-DF2's tests of this slab with Cl, CO and an adatom, a finer k-mesh than the energies' moved an energy of adsorption by up to 0.03 eV (1.5%), a wider cell (where the site was the same) by 0.02 eV (0.8%), and more held layers by 0.02 eV (0.9%), where the percentages are of those energies' mean size. ", "method": "Plane-wave PAW DFT in our DFT code. rev-vdW-DF2 made the structures and vibrations, from starts that learned potentials proposed, and r²SCAN+rVV10, optB88-vdW and RPBE are single points on those structures. optB88-vdW is close kin to rev-vdW-DF2, so their agreement shows little. RPBE has no dispersion, so it binds large fragments too weakly, to the slab and to each other. A star marks what is adsorbed. Energies are electronic, with no zero-point energy unless they say so. PET-MAD ran with D3 dispersion. The slab is Mo64, with its lowest 32 atoms held, in a cell of 1.12 nm² by 22.5 Å, with a dipole correction. Its k-mesh is 2×2 shifted for structures and 3×3 for energies, which are extrapolated from a Gaussian smearing of 0.2 eV. Each energy had a search for lower electronic states. rev-vdW-DF2's also tested for a magnet, and the other methods have spin only where it found one. In a bond or a structure the slab's atoms are marked (s) and the layer's (l), and z is from the slab's highest atom under the layer alone. Atoms count as bonded within 1.22 times the sum of their covalent radii plus 0.1 Å, and hollows of different stacking aren't told apart. Wavenumbers are with the slab held still, so by the reduced mass the stretch of a bond to one of its atoms is too low, by up to about half where that atom is much the lighter. The layer is held still too, so the stretch of a heavy atom's bond to one of its light atoms can be several times too low. The layer's copies are spectators, and whatever the equation names is added to them. Every structure has that same count, which stay whole on the slab but are arranged anew, and its energy is taken against the layer alone, as its own search arranged it, which needn't be the lowest way. What is added can squeeze the spectators into the rest of a small cell, which can cost more than on a wide face at this coverage. Only a metal atom that is added, bare or in a complex, may bond to spectators, and not if one of its ligands is their like. Any other bond to one counts as another species, and so as another step. Whether such a layer would form, or last at a process's temperature, isn't tested here.", "the_layer_alone_in_rev-vdW-DF2": {"copies_by_their_bonds": {"F to 2 Mo": 8}}, "known_errors": ["Against 9 binding energies of H, O and small molecules on Ru, Rh and Ir, derived from measurements, the mean absolute error was 0.33 eV (29% of the mean size) in rev-vdW-DF2, 0.49 (43%) in r²SCAN+rVV10, 0.33 (29%) in optB88-vdW and 0.29 (25%) in RPBE. In rev-vdW-DF2, all of them were too strong. RPBE's error is mostly that of NH₃ and two alkanes, which it binds too weakly or not at all. In rev-vdW-DF2, 7 differences between them of over 0.2 eV (0.61 on average) were 25% off, and 100% had the right sign. So rev-vdW-DF2 missed our pass mark (0.2 eV and 25%, with differences under 50% off and 85% right in sign). Trends between faces are barely tested. No measured case had a halogen, a precursor or a large ligand, or was on Mo or a compound.", "That check is of clean faces. Among spectators only two values were checked, water's binding among O on Ru and CO's barrier to burning among O on Rh (with 0.44 of a layer, against the measured 0.5), and the mean absolute error was 0.18 eV (20% of the mean size) in rev-vdW-DF2, 0.33 (37%) in r²SCAN+rVV10, 0.18 (21%) in optB88-vdW and 0.27 (30%) in RPBE. These are too few for a pass.", "A lower arrangement may exist. A fragment that is no step's reactant has seldom had such a start.", "Of 161 random states and tops on covered faces, a search twice as long from another seed found one lower by over 0.1 eV for 29 (18%), by 1.12 eV at most, and only a higher one for 25. It found one for 1 of the 2 that had none.", "In 14 random cases with no spin in the narrower cells, VASP's r²SCAN+rVV10 gave the saddles' heights over their two ends within 0.008 eV of this program's on average (1.0% of their mean size), and 0.04 eV at worst."], "search": "The learned potential PET-MAD relaxed 56 starts, and then 32 changes to the lowest. Some were set aside, as it broke up (14 starts); it bonded to a spectator (1 start). Another learned potential relaxed the lowest again. DFT relaxed 4 of the proposed structures.", "reaction": "SiH4(g) → SiH3* + 0.5 H2(g)", "its_energy_eV": {"covered": {"rev-vdW-DF2": -1.59, "r²SCAN+rVV10": -2.13, "optB88-vdW": -1.36, "RPBE": -0.79, "range": "1.34 eV, 91% of their mean size (0.77 eV without RPBE)", "signs": "agree"}, "clean": {"rev-vdW-DF2": -2.11, "r²SCAN+rVV10": -2.36, "optB88-vdW": -1.95, "RPBE": -1.61}}, "rise_from_the_clean_face_eV": {"rev-vdW-DF2": 0.52, "r²SCAN+rVV10": 0.23, "optB88-vdW": 0.59, "RPBE": 0.82, "range": "0.59 eV, 109% of their mean size (0.36 eV without RPBE)", "signs": "agree"}, "in_rev-vdW-DF2": {"bonded": "Si to 3 Mo; H to 1 Mo (×2)", "bonded_on_the_clean_face": "Si to 3 Mo; H to 1 Mo (×2)", "bonds_to_the_slab_Å": {"Si1–Mo(s)": [2.51, 2.56, 2.57], "H2–Mo(s)": [1.86], "H4–Mo(s)": [1.84]}, "own_bonds_Å": {"Si1–H2": 1.69, "Si1–H3": 1.49, "Si1–H4": 1.75}, "bader_charge_e": -0.46, "bader_charges_e": {"Si1": 1.17, "H2": -0.54, "H3": -0.6, "H4": -0.48}, "work_function_eV": {"the_layer_alone": 5.54, "with_it": 5.29}, "wavenumbers_cm-1": "180 200 330 405 501 533 587 914 1167 1455 1467 2143", "to_the_nearest_spectators_Å": ["H4–F(l) 3.32", "H2–F(l) 3.38", "H4–F(l) 3.44"], "structure_Å": "Si1 0.00 0.00 1.83; H2 -1.27 -1.11 1.77; H3 -0.07 0.19 3.31; H4 1.35 -1.12 1.87; Mo(s) -1.30 -1.09 -0.08; Mo(s) 1.52 -1.04 0.03; Mo(s) 0.46 1.51 -0.12; F(l) 0.77 -4.36 1.50; F(l) -2.01 -4.39 1.41; F(l) 3.70 -3.62 1.60"}, "doubts": ["Some of these results are doubtful; see the notes after them."], "notes_on_the_results": {"doubts": ["In rev-vdW-DF2 1 of 4 starts of SiH3* didn't stay as they were. The lowest of those became SiH2* + H*, 0.25 eV below the given state, which may be short-lived."]}, "run_times": ["a search for a fragment's layers with the learned potential PET-MAD (90 atoms): 5,253 s on 16 vCPUs (AMD EPYC).", "anneals by molecular dynamics, and relaxations with a learned potential, and not DFT (72 atoms): 98 s on one shared H100.", "relaxations with a learned potential, and not DFT, 2 runs (72 to 76 atoms): 1 to 2 s each on one shared H100.", "rev-vdW-DF2 relaxation of a slab in our DFT code, 9 runs (72 to 76 atoms): 40 to 193 s each on 16 vCPUs (AMD EPYC, Intel Xeon).", "rev-vdW-DF2 single point on a slab in our DFT code, with a search for lower electronic states, 3 runs (72 to 76 atoms): 21 to 1,309 s each on 16 vCPUs (AMD EPYC, Intel Xeon).", "a search for a fragment's poses with the learned potential PET-MAD (68 atoms): 80 s on 16 vCPUs (AMD EPYC).", "a search for a fragment's poses among spectators with the learned potential PET-MAD (76 atoms): 236 s on 16 vCPUs (Intel Xeon).", "r²SCAN+rVV10 single point on a slab in our DFT code, with a search for lower electronic states, 2 runs (72 to 76 atoms): 111 to 155 s each on 16 vCPUs (AMD EPYC).", "optB88-vdW single point on a slab in our DFT code, with a search for lower electronic states, 2 runs (72 to 76 atoms): 48 to 57 s each on 16 vCPUs (AMD EPYC).", "RPBE single point on a slab in our DFT code, with a search for lower electronic states, 2 runs (72 to 76 atoms): 32 to 36 s each on 16 vCPUs (AMD EPYC).", "rev-vdW-DF2 force constants of an adsorbate by finite differences in our DFT code (76 atoms): 1,003 s on 16 vCPUs (Intel Xeon)."]}